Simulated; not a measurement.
{"series": "A radical breaks one of a surface atom's bonds (the etchant: H; the surface: α-cristobalite SiO₂(101) with 4.9 single silanols per nm²; the site: 1; the bond: to *CH₂ (a back bond); the atom's end groups: F; the atom's bonds to the solid: 3; the atom's replaced neighbours: 2 CH₂)", "what_changes": "the atom that the radical attacks", "about": "These values are gathered from the members' own records, and the series may have further members that aren't given here. A pair of members is compared in the methods that have both. The methods disagree on it if two put it in opposite orders, each by more than any stated margin, and it's otherwise too close to tell if one is within that margin. Signs are counted likewise. A percentage is null where the mean size is within the margin. Agreement between methods doesn't show that they're right.", "quantities": [{"quantity": "the barrier from the lowest earlier minimum on the surface to the saddle, in eV", "methods_and_checks": ["Plane-wave PAW DFT on slabs in the DFT code, with no zero-point terms. A learned potential proposed the structures, r²SCAN+rVV10 converged them, and any other method is a single point on those. For five abstractions of H from silanes and germane by H or Br atoms in the gas, whose measured activation energies are 0.03 to 0.22 eV, r²SCAN+rVV10 and HSE06-D3(BJ) gave no barrier, and CCSD(T) on r²SCAN+rVV10's paths was 67% too low, so all missed our mark. The highest step of one atom's removal didn't predict the measured activation energies of eight whole etches of Si and SiO₂, and missed our mark. Three of those, all by halogens or their atoms, had a stage for which no path to a stable product was found, and the other five were off by 0.8 eV on average (about 80%). RPBE has no dispersion term, so can put a state that dispersion binds, as it does a large adsorbed molecule, far too high. The methods' agreement is therefore also counted without it. A value “on a cluster” is a hybrid's on the slab, corrected to the named method on a cluster that is cut from it, and so isn't independent of that hybrid's."], "members": [{"member": "its neighbour", "note": "Its own record lists a doubt. The path's end has H116 on the far side of C85 from the bond that parted.", "r²SCAN+rVV10": 1.16, "CCSD(T) on a cluster": 1.42, "HSE06-D3(BJ)": 1.29, "rev-vdW-DF2": 1.02, "RPBE": 1.14, "ωB97M-V": 1.4}, {"member": "the reacting one", "note": "Its own record lists a doubt.", "r²SCAN+rVV10": 0.65, "CCSD(T) on a cluster": 0.86, "HSE06-D3(BJ)": 0.79, "rev-vdW-DF2": 0.56, "RPBE": 0.66, "ωB97M-V": 0.82}], "agreement": {"margin": 0.03, "all methods but CCSD(T) on a cluster and RPBE": {"on_each_member's_sign": {"agree": 2, "disagree": 0}, "on_each_pair's_order": {"agree": 1, "disagree": 0}}, "all methods": {"on_each_member's_sign": {"agree": 2, "disagree": 0}, "on_each_pair's_order": {"agree": 1, "disagree": 0}}, "HSE06-D3(BJ) against r²SCAN+rVV10": {"on_each_member's_sign": {"agree": 2, "disagree": 0}, "on_each_pair's_order": {"agree": 1, "disagree": 0}, "mean_difference": 0.135, "mean_absolute_difference_as_percent_of_the_mean_size": 14.9, "mean_absolute_difference_in_changes_between_members_as_percent_of_their_mean_size": 2.0}, "rev-vdW-DF2 against r²SCAN+rVV10": {"on_each_member's_sign": {"agree": 2, "disagree": 0}, "on_each_pair's_order": {"agree": 1, "disagree": 0}, "mean_difference": -0.115, "mean_absolute_difference_as_percent_of_the_mean_size": 12.7, "mean_absolute_difference_in_changes_between_members_as_percent_of_their_mean_size": 9.8}, "ωB97M-V against r²SCAN+rVV10": {"on_each_member's_sign": {"agree": 2, "disagree": 0}, "on_each_pair's_order": {"agree": 1, "disagree": 0}, "mean_difference": 0.205, "mean_absolute_difference_as_percent_of_the_mean_size": 22.7, "mean_absolute_difference_in_changes_between_members_as_percent_of_their_mean_size": 13.7}, "CCSD(T) on a cluster against r²SCAN+rVV10": {"on_each_member's_sign": {"agree": 2, "disagree": 0}, "on_each_pair's_order": {"agree": 1, "disagree": 0}, "mean_difference": 0.235, "mean_absolute_difference_as_percent_of_the_mean_size": 26.0, "mean_absolute_difference_in_changes_between_members_as_percent_of_their_mean_size": 9.8}, "RPBE against r²SCAN+rVV10": {"on_each_member's_sign": {"agree": 2, "disagree": 0}, "on_each_pair's_order": {"agree": 1, "disagree": 0}, "mean_difference": -0.005, "mean_absolute_difference_as_percent_of_the_mean_size": 1.7, "mean_absolute_difference_in_changes_between_members_as_percent_of_their_mean_size": 5.9}}}, {"quantity": "the largest rise on the whole way from the reactants to the products, any desorption included, in eV", "methods_and_checks": ["Plane-wave PAW DFT on slabs in the DFT code, with no zero-point terms. A learned potential proposed the structures, r²SCAN+rVV10 converged them, and any other method is a single point on those. For five abstractions of H from silanes and germane by H or Br atoms in the gas, whose measured activation energies are 0.03 to 0.22 eV, r²SCAN+rVV10 and HSE06-D3(BJ) gave no barrier, and CCSD(T) on r²SCAN+rVV10's paths was 67% too low, so all missed our mark. The highest step of one atom's removal didn't predict the measured activation energies of eight whole etches of Si and SiO₂, and missed our mark. Three of those, all by halogens or their atoms, had a stage for which no path to a stable product was found, and the other five were off by 0.8 eV on average (about 80%). RPBE has no dispersion term, so can put a state that dispersion binds, as it does a large adsorbed molecule, far too high. The methods' agreement is therefore also counted without it. A value “on a cluster” is a hybrid's on the slab, corrected to the named method on a cluster that is cut from it, and so isn't independent of that hybrid's."], "members": [{"member": "its neighbour", "note": "Its own record lists a doubt. The path's end has H116 on the far side of C85 from the bond that parted.", "r²SCAN+rVV10": 1.16, "CCSD(T) on a cluster": 1.43, "HSE06-D3(BJ)": 1.29, "rev-vdW-DF2": 1.02, "RPBE": 1.22, "ωB97M-V": 1.44}, {"member": "the reacting one", "note": "Its own record lists a doubt.", "r²SCAN+rVV10": 0.65, "CCSD(T) on a cluster": 0.89, "HSE06-D3(BJ)": 0.79, "rev-vdW-DF2": 0.56, "RPBE": 0.71, "ωB97M-V": 0.86}], "agreement": {"margin": 0.03, "all methods but CCSD(T) on a cluster and RPBE": {"on_each_member's_sign": {"agree": 2, "disagree": 0}, "on_each_pair's_order": {"agree": 1, "disagree": 0}}, "all methods": {"on_each_member's_sign": {"agree": 2, "disagree": 0}, "on_each_pair's_order": {"agree": 1, "disagree": 0}}, "HSE06-D3(BJ) against r²SCAN+rVV10": {"on_each_member's_sign": {"agree": 2, "disagree": 0}, "on_each_pair's_order": {"agree": 1, "disagree": 0}, "mean_difference": 0.135, "mean_absolute_difference_as_percent_of_the_mean_size": 14.9, "mean_absolute_difference_in_changes_between_members_as_percent_of_their_mean_size": 2.0}, "rev-vdW-DF2 against r²SCAN+rVV10": {"on_each_member's_sign": {"agree": 2, "disagree": 0}, "on_each_pair's_order": {"agree": 1, "disagree": 0}, "mean_difference": -0.115, "mean_absolute_difference_as_percent_of_the_mean_size": 12.7, "mean_absolute_difference_in_changes_between_members_as_percent_of_their_mean_size": 9.8}, "ωB97M-V against r²SCAN+rVV10": {"on_each_member's_sign": {"agree": 2, "disagree": 0}, "on_each_pair's_order": {"agree": 1, "disagree": 0}, "mean_difference": 0.245, "mean_absolute_difference_as_percent_of_the_mean_size": 27.1, "mean_absolute_difference_in_changes_between_members_as_percent_of_their_mean_size": 13.7}, "CCSD(T) on a cluster against r²SCAN+rVV10": {"on_each_member's_sign": {"agree": 2, "disagree": 0}, "on_each_pair's_order": {"agree": 1, "disagree": 0}, "mean_difference": 0.255, "mean_absolute_difference_as_percent_of_the_mean_size": 28.2, "mean_absolute_difference_in_changes_between_members_as_percent_of_their_mean_size": 5.9}, "RPBE against r²SCAN+rVV10": {"on_each_member's_sign": {"agree": 2, "disagree": 0}, "on_each_pair's_order": {"agree": 1, "disagree": 0}, "mean_difference": 0.06, "mean_absolute_difference_as_percent_of_the_mean_size": 6.6, "mean_absolute_difference_in_changes_between_members_as_percent_of_their_mean_size": 0.0}}}, {"quantity": "the saddle's energy from the gas, in eV", "methods_and_checks": ["Plane-wave PAW DFT on slabs in the DFT code, with no zero-point terms. A learned potential proposed the structures, r²SCAN+rVV10 converged them, and any other method is a single point on those. For five abstractions of H from silanes and germane by H or Br atoms in the gas, whose measured activation energies are 0.03 to 0.22 eV, r²SCAN+rVV10 and HSE06-D3(BJ) gave no barrier, and CCSD(T) on r²SCAN+rVV10's paths was 67% too low, so all missed our mark. The highest step of one atom's removal didn't predict the measured activation energies of eight whole etches of Si and SiO₂, and missed our mark. Three of those, all by halogens or their atoms, had a stage for which no path to a stable product was found, and the other five were off by 0.8 eV on average (about 80%). RPBE has no dispersion term, so can put a state that dispersion binds, as it does a large adsorbed molecule, far too high. The methods' agreement is therefore also counted without it. A value “on a cluster” is a hybrid's on the slab, corrected to the named method on a cluster that is cut from it, and so isn't independent of that hybrid's."], "members": [{"member": "its neighbour", "note": "Its own record lists a doubt. The path's end has H116 on the far side of C85 from the bond that parted.", "r²SCAN+rVV10": 1.08, "CCSD(T) on a cluster": 1.43, "HSE06-D3(BJ)": 1.26, "rev-vdW-DF2": 0.96, "RPBE": 1.22, "ωB97M-V": 1.44}, {"member": "the reacting one", "note": "Its own record lists a doubt.", "r²SCAN+rVV10": 0.55, "CCSD(T) on a cluster": 0.89, "HSE06-D3(BJ)": 0.74, "rev-vdW-DF2": 0.46, "RPBE": 0.71, "ωB97M-V": 0.86}], "agreement": {"margin": 0.03, "all methods but CCSD(T) on a cluster and RPBE": {"on_each_member's_sign": {"agree": 2, "disagree": 0}, "on_each_pair's_order": {"agree": 1, "disagree": 0}}, "all methods": {"on_each_member's_sign": {"agree": 2, "disagree": 0}, "on_each_pair's_order": {"agree": 1, "disagree": 0}}, "HSE06-D3(BJ) against r²SCAN+rVV10": {"on_each_member's_sign": {"agree": 2, "disagree": 0}, "on_each_pair's_order": {"agree": 1, "disagree": 0}, "mean_difference": 0.185, "mean_absolute_difference_as_percent_of_the_mean_size": 22.7, "mean_absolute_difference_in_changes_between_members_as_percent_of_their_mean_size": 1.9}, "rev-vdW-DF2 against r²SCAN+rVV10": {"on_each_member's_sign": {"agree": 2, "disagree": 0}, "on_each_pair's_order": {"agree": 1, "disagree": 0}, "mean_difference": -0.105, "mean_absolute_difference_as_percent_of_the_mean_size": 12.9, "mean_absolute_difference_in_changes_between_members_as_percent_of_their_mean_size": 5.7}, "ωB97M-V against r²SCAN+rVV10": {"on_each_member's_sign": {"agree": 2, "disagree": 0}, "on_each_pair's_order": {"agree": 1, "disagree": 0}, "mean_difference": 0.335, "mean_absolute_difference_as_percent_of_the_mean_size": 41.1, "mean_absolute_difference_in_changes_between_members_as_percent_of_their_mean_size": 9.4}, "CCSD(T) on a cluster against r²SCAN+rVV10": {"on_each_member's_sign": {"agree": 2, "disagree": 0}, "on_each_pair's_order": {"agree": 1, "disagree": 0}, "mean_difference": 0.345, "mean_absolute_difference_as_percent_of_the_mean_size": 42.3, "mean_absolute_difference_in_changes_between_members_as_percent_of_their_mean_size": 1.9}, "RPBE against r²SCAN+rVV10": {"on_each_member's_sign": {"agree": 2, "disagree": 0}, "on_each_pair's_order": {"agree": 1, "disagree": 0}, "mean_difference": 0.15, "mean_absolute_difference_as_percent_of_the_mean_size": 18.4, "mean_absolute_difference_in_changes_between_members_as_percent_of_their_mean_size": 3.8}}}, {"quantity": "the adsorption energy, in eV", "methods_and_checks": ["Plane-wave PAW DFT on slabs in the DFT code, with no zero-point terms. A learned potential proposed the structures, r²SCAN+rVV10 converged them, and any other method is a single point on those. For five abstractions of H from silanes and germane by H or Br atoms in the gas, whose measured activation energies are 0.03 to 0.22 eV, r²SCAN+rVV10 and HSE06-D3(BJ) gave no barrier, and CCSD(T) on r²SCAN+rVV10's paths was 67% too low, so all missed our mark. The highest step of one atom's removal didn't predict the measured activation energies of eight whole etches of Si and SiO₂, and missed our mark. Three of those, all by halogens or their atoms, had a stage for which no path to a stable product was found, and the other five were off by 0.8 eV on average (about 80%). RPBE has no dispersion term, so can put a state that dispersion binds, as it does a large adsorbed molecule, far too high. The methods' agreement is therefore also counted without it. A value “on a cluster” is a hybrid's on the slab, corrected to the named method on a cluster that is cut from it, and so isn't independent of that hybrid's."], "members": [{"member": "its neighbour", "note": "Its own record lists a doubt. The path's end has H116 on the far side of C85 from the bond that parted.", "r²SCAN+rVV10": -0.08, "CCSD(T) on a cluster": 0.01, "HSE06-D3(BJ)": -0.03, "rev-vdW-DF2": -0.07, "RPBE": 0.08, "ωB97M-V": 0.04}, {"member": "the reacting one", "note": "Its own record lists a doubt.", "r²SCAN+rVV10": -0.1, "CCSD(T) on a cluster": 0.02, "HSE06-D3(BJ)": -0.05, "rev-vdW-DF2": -0.1, "RPBE": 0.05, "ωB97M-V": 0.04}], "agreement": {"margin": 0.03, "all methods but CCSD(T) on a cluster and RPBE": {"on_each_member's_sign": {"agree": 0, "disagree": 2}, "on_each_pair's_order": {"agree": 0, "disagree": 0, "too_close_to_tell": 1}}, "all methods": {"on_each_member's_sign": {"agree": 0, "disagree": 2}, "on_each_pair's_order": {"agree": 0, "disagree": 0, "too_close_to_tell": 1}}, "HSE06-D3(BJ) against r²SCAN+rVV10": {"on_each_member's_sign": {"agree": 1, "disagree": 0, "too_close_to_tell": 1}, "on_each_pair's_order": {"agree": 0, "disagree": 0, "too_close_to_tell": 1}, "mean_difference": 0.05, "mean_absolute_difference_as_percent_of_the_mean_size": 55.6, "mean_absolute_difference_in_changes_between_members_as_percent_of_their_mean_size": null}, "rev-vdW-DF2 against r²SCAN+rVV10": {"on_each_member's_sign": {"agree": 2, "disagree": 0}, "on_each_pair's_order": {"agree": 0, "disagree": 0, "too_close_to_tell": 1}, "mean_difference": 0.005, "mean_absolute_difference_as_percent_of_the_mean_size": 5.6, "mean_absolute_difference_in_changes_between_members_as_percent_of_their_mean_size": null}, "ωB97M-V against r²SCAN+rVV10": {"on_each_member's_sign": {"agree": 0, "disagree": 2}, "on_each_pair's_order": {"agree": 0, "disagree": 0, "too_close_to_tell": 1}, "mean_difference": 0.13, "mean_absolute_difference_as_percent_of_the_mean_size": 144.4, "mean_absolute_difference_in_changes_between_members_as_percent_of_their_mean_size": null}, "CCSD(T) on a cluster against r²SCAN+rVV10": {"on_each_member's_sign": {"agree": 0, "disagree": 0, "too_close_to_tell": 2}, "on_each_pair's_order": {"agree": 0, "disagree": 0, "too_close_to_tell": 1}, "mean_difference": 0.105, "mean_absolute_difference_as_percent_of_the_mean_size": 116.7, "mean_absolute_difference_in_changes_between_members_as_percent_of_their_mean_size": null}, "RPBE against r²SCAN+rVV10": {"on_each_member's_sign": {"agree": 0, "disagree": 2}, "on_each_pair's_order": {"agree": 0, "disagree": 0, "too_close_to_tell": 1}, "mean_difference": 0.155, "mean_absolute_difference_as_percent_of_the_mean_size": 172.2, "mean_absolute_difference_in_changes_between_members_as_percent_of_their_mean_size": null}}}]}